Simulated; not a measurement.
{"formula": "La3MgAlS7", "space_group": "P6_3", "property": "doping limits", "method": {"name": "r²SCAN supercells of the charged native defects, at one k-point, corrected for their size, and set against HSE06's band edges", "program": "VASP 6.6.1, with our DFT code for the band edges and the permittivity, and pydefect 0.10.1 for the correction", "known_error": "Where two crystals' limits differed by 0.75 eV or more, the one with the lower value had reached the higher measured carrier density in 26 of 26 p-type pairs, mostly against three oxides, and 36 of 47 n-type ones, and in wide gaps the limits can be too hopeful by 0.7 eV or more."}, "notes": ["The limits are from vacancies of La, Mg, Al and S; interstitial La, Mg, Al and S; the antisites S on La, S on Mg, S on Al, La on S, La on Mg, Mg on S, Al on S, Al on Mg, Mg on La and Mg on Al. Net charges are in brackets, with any spin. With its electrons paired, each is taken at its usual charges, or, if it has none, at growing charges of both signs, up to one that is too great for it, and beyond 4 only as far as its ions' full charges lead. Unpaired electrons are tried where one of those states has a level for them. A listed state needn't be the defect's stable one anywhere in the gap, and at a high charge may include carriers that the host traps beside it. The supercell has 48 atoms, and its images lie 10.3 Å apart. There, at one mean-value k-point, away from Γ, VASP relaxed 166 defect structures with PBEsol, and then, with r²SCAN, each defect's best at each charge that it held. A relaxation stops, often at its first step in the second functional, once it is predicted to gain under 4 meV more in the first or 8 meV in the second, and that gain is counted. One that runs out of steps may have up to 50 meV left. The size correction (after Kumagai and Oba) uses a static permittivity of 15.4 to 20.0 by axis.", "A limit is the Fermi level at which the first of these native defects costs nothing, and says nothing of whether a dopant dissolves or is shallow.", "The remaining notes are on the crystal's structure and ground state.", "The gap in r²SCAN is typically 20 to 30% too narrow, by our tests."], "values": {"host_band_gap_eV": 3.37, "p_type_limit_above_valence_band_eV": 0.69, "n_type_limit_below_conduction_band_eV": 0.69, "growth_for_these_limits": "the best for each doping"}, "structure": {"cell": {"a": 10.251, "c": 6.116}, "sites": [["La", "6c", 0.1396, 0.376, 0], ["Mg", "2a", 0, 0, 0.2909], ["Al", "2b", "1/3", "2/3", 0.4201], ["S", "2b", "1/3", "2/3", 0.7834], ["S", "6c", 0.0886, 0.234, 0.5473], ["S", "6c", 0.1031, 0.5833, 0.2743]], "relaxed_in": "r²SCAN", "starting_structure": "a calculated one from the Materials Project"}, "ground_state": {"method": "r²SCAN", "program": "our DFT code", "energy_above_hull_meV_per_atom": 0, "magnetic_order": "none"}, "notes_on_the_results": {"notes": ["Aligned by the mean electrostatic potential, HSE06's valence-band top lies 0.37 eV below r²SCAN's, and its conduction-band bottom 0.20 eV above r²SCAN's, whose gap is 2.80 eV with the supercell's settings. The chemical potentials are bounded by the crystal's competing phases, calculated in our DFT code with r²SCAN at 0 K. Any lower form of its own formula is ignored.", "p-type limit: 0.69 eV, counted from the valence-band top into the gap. With the Fermi level there, Al on Mg (+) costs nothing. This is in the growth that favours p-type doping most, with chemical potentials, counted from the elements at 0 K, of −5.81 eV for La, −3.03 eV for Mg, −3.15 eV for Al and −0.32 eV for S, in equilibrium with solid La₂S₃ from the Materials Project, solid MgS from the Materials Project and solid La₁₀S₁₉ from the Materials Project.", "In that growth, with the Fermi level at the valence-band top, the formation energies, in the order in which the donors would pin it, are −0.69 eV for Al on Mg (+), −0.77 eV for the S vacancy (2+), −0.99 eV for interstitial Al (3+), −0.60 eV for interstitial Mg (2+), −0.42 eV for Mg on S (4+), 0.34 eV for La on S (5+), 0.26 eV for S on Al (3+), 0.94 eV for Al on S (4+, spin 1/2), 0.82 eV for Mg on S (3+, spin 1/2), 1.38 eV for Al on S (5+), 0.93 eV for interstitial La (3+), 0.68 eV for S on Mg (2+), 1.59 eV for La on S (4+, spin 1/2), 0.84 eV for S on Al (2+, spin 1/2), 1.78 eV for Al on S (3+), 1.54 eV for interstitial Al (2+, spin 1/2), 0.81 eV for La on Mg (+), 3.63 eV for La on S (3+), 2.74 eV for Mg on S (2+), 2.80 eV for interstitial La (2+, spin 1/2), 1.53 eV for S on Al (+), 1.67 eV for S on Mg (+, spin 1/2), 3.85 eV for Al on S (2+, spin 1/2), 2.27 eV for interstitial Mg (+, spin 1/2), 5.54 eV for La on S (2+, spin 1/2), 2.83 eV for S on La (+), 5.14 eV for Mg on S (+, spin 1/2), 5.83 eV for Al on S (+) and 7.79 eV for La on S (+, spin 1). Where a defect costs more at a greater charge, by these energies it never takes that charge with the Fermi level in the gap. For a lower form of Al on S (5+) there is only a rough estimate from PBEsol, by which it would pin the Fermi level later. Al on Mg (+) has 6 S at 2.43 to 2.51 Å and 2 Mg at 3.06 to 3.09 Å, where Mg had 6 S at 2.57 to 2.62 Å and 2 Mg at 3.06 Å.", "n-type limit: 0.69 eV, counted from the conduction-band bottom into the gap. With the Fermi level there, the Mg vacancy (2−) costs nothing. This is in the growth that favours n-type doping most, with chemical potentials, counted from the elements at 0 K, of −2.65 eV for La, −0.93 eV for Mg, 0.00 eV for Al and −2.42 eV for S, in equilibrium with elemental Al, solid La₂S₃ from the Materials Project and solid MgS from the Materials Project.", "In that growth, with the Fermi level at the conduction-band bottom, the formation energies, in the order in which the acceptors would pin it, are −1.39 eV for the Mg vacancy (2−), −0.24 eV for Mg on Al (−), −0.01 eV for the La vacancy (3−), 0.31 eV for the Al vacancy (3−), 1.39 eV for S on Mg (4−), 2.20 eV for S on Mg (5−, spin 1/2), 0.47 eV for Mg on La (−), 3.24 eV for S on La (5−), 2.03 eV for S on Mg (3−, spin 1/2), 2.27 eV for Al on S (3−), 1.62 eV for interstitial S (2−), 3.50 eV for S on La (4−, spin 1/2), 2.15 eV for Al on S (2−, spin 1/2), 2.17 eV for S on Mg (2−), 3.38 eV for S on La (3−), 2.32 eV for the Al vacancy (2−, spin 1/2), 2.37 eV for the La vacancy (2−, spin 1/2), 1.50 eV for the S vacancy (−, spin 1/2), 3.73 eV for Mg on S (2−), 6.44 eV for La on S (3−), 4.59 eV for S on La (2−, spin 1/2), 2.35 eV for Al on S (−), 5.71 eV for La on S (2−, spin 1/2), 3.18 eV for interstitial S (−, spin 1/2), 3.50 eV for Mg on S (−, spin 1/2), 4.66 eV for S on Mg (−, spin 1/2), 5.25 eV for La on S (−, spin 1) and 6.06 eV for S on La (−). Where a defect costs more at a greater charge, by these energies it never takes that charge with the Fermi level in the gap. Around the Mg vacancy (2−), its 6 nearest S (at first 2.57 to 2.62 Å away) move about 0.15 Å outwards, and its 2 nearest Mg (at first 3.06 Å away) move about 0.15 Å inwards.", "HSE06 often falls short in a gap this wide. DD-RSH-CAM, a hybrid whose exact exchange follows the crystal's screening in r²SCAN, puts the band edges 3.7 eV apart, by our DFT code and without spin–orbit coupling. With its edges in place of HSE06's, the same defects would give a p-type limit of 0.85 eV and an n-type limit of 0.91 eV. In our tests on four oxides and nitrides, published n-type limits lay within about 0.2 eV of DD-RSH-CAM's, and three p-type ones between the two hybrids'.", "S on La (3+), S on La (2+), S on Mg (4+) and S on Mg (3+) are left out, since each doesn't hold that charge here, and takes electrons from the valence band or from distant atoms. The S vacancy (2−), Mg on S (4−) and Mg on S (3−) are left out, since each doesn't hold that charge here, and gives electrons to the conduction band or to distant atoms. Whether a defect holds a charge was tested only in PBEsol or r²SCAN, so a state that is left out might be held with the Fermi level between r²SCAN's band edge and HSE06's. A hole or an electron in a wide orbital that is made of a band's own states is taken to move with that band's edge from r²SCAN to HSE06. The formation energies above include that change, which is 0.20 eV for S on Mg (5−, spin 1/2), 0.41 eV for La on S (3−) and 0.20 eV for La on S (2−, spin 1/2)."]}, "run_times": {"this_property": ["Our DFT code, r²SCAN single point (24 atoms, 36 k-points): 25 s on 4 vCPUs (Intel Xeon).", "Our DFT code, HSE06 single point with band energies (24 atoms, 36 k-points, bands at 1 k-point): 2.5 min on 32 vCPUs (Intel Xeon).", "Our DFT code, r²SCAN single point with band energies (24 atoms, 45 k-points, bands at 4 k-points): 27 s on 4 vCPUs (Intel Xeon).", "Our DFT code, r²SCAN DFPT Γ-point phonons, permittivity and Born charges with their ground state (24 atoms, 36 k-points, further k-points of its own for the field's response): 2.2 min on 16 vCPUs (AMD EPYC).", "pydefect, finite-size charge corrections, 225 runs: 1 to 4 s each on 4 vCPUs, summing to 7.6 min.", "Our DFT code, r²SCAN DFPT permittivity and Born charges with their ground state (24 atoms, 36 k-points, further k-points of its own for the field's response): 21 s on 16 vCPUs (AMD EPYC).", "Our DFT code, RPA@r²SCAN dielectric matrix at one q-point with its ground state (24 atoms, 2 k-points, 2,322 empty bands, 100 eV screening cutoff): 2.9 min on 16 vCPUs (Intel Xeon).", "Our DFT code, DD-RSH-CAM single point (24 atoms, 36 k-points): 3.2 min on 32 vCPUs (Intel Xeon).", "Our DFT code, DD-RSH-CAM's screened stand-in single point with band energies (24 atoms, 36 k-points, bands at 1 k-point): 2.7 min on 32 vCPUs (Intel Xeon).", "Its runs, timed or not, include those on the perfect crystal, and any on an element, but not those behind its hull of competing phases."]}}